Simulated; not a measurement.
{"formula": "C4H6N4O3S2", "space_group": "P-1", "property": "effective masses", "method": {"name": "r²SCAN+rVV10 without spin–orbit coupling or phonons, as the bare bands' conductivity masses, averaged over each edge's carriers at 300 K", "program": "The DFT code and BoltzTraP2 26.3.1"}, "notes": ["A carrier's mass is the harmonic mean over directions.", "The distance to the next band is the least at one k-point, among the states within 0.1 eV of the edge.", "A density-of-states mass gives the effective density of states at 300 K, and can lie under the conductivity mass where a band isn't parabolic.", "Coordinates of k are in the reciprocal axes of the conventional cell.", "The remaining notes are on the crystal's structure and ground state.", "In a crystal of molecules, the gap in r²SCAN+rVV10 was typically 35 to 45% narrower than by G₀W₀ in our tests."], "structure": {"cell": {"a": 5.224, "b": 8.763, "c": 9.163, "alpha": 103.42, "beta": 99.73, "gamma": 99.81}, "sites": [["C", "2i", 0.0789, 0.1637, 0.3272], ["C", "2i", 0.1702, 0.822, 0.4817], ["C", "2i", 0.231, 0.6614, 0.2439], ["C", "2i", 0.4132, 0.6544, 0.1347], ["H", "2i", 0.0485, 0.3573, 0.1104], ["H", "2i", 0.0555, 0.8394, 0.0043], ["H", "2i", 0.3067, 0.5804, 0.0209], ["H", "2i", 0.429, 0.4034, 0.8247], ["H", "2i", 0.4633, 0.8867, 0.3726], ["H", "2i", 0.5076, 0.7736, 0.1298], ["O", "2i", 0.0366, 0.5542, 0.2333], ["O", "2i", 0.3136, 0.0352, 0.1191], ["O", "2i", 0.4988, 0.3201, 0.274], ["N", "2i", 0.0984, 0.2506, 0.064], ["N", "2i", 0.1074, 0.9646, 0.7021], ["N", "2i", 0.2509, 0.9575, 0.5925], ["N", "2i", 0.2984, 0.7962, 0.3641], ["S", "2i", 0.0969, 0.3091, 0.4954], ["S", "2i", 0.2757, 0.1912, 0.1918]], "relaxed_in": "r²SCAN+rVV10", "starting_structure": "a measured one from the Crystallography Open Database"}, "values": {"electron_mass_mₑ": 3.4, "electron_masses_by_direction_mₑ": {"at 14° from [1−10]": 2.2, "at 16° from [110]": 2.8, "at 5° from the normal to the ab plane": 13}, "electron_density_of_states_mass_mₑ": 3.5, "effective_density_of_conduction_states_at_300_K_per_cm3": 1.7e+20, "conduction_bottom_at": "zone-boundary point k = (0.5, −0.5, 0)", "distance_to_the_next_conduction_band_eV": 0.16, "hole_mass_mₑ": 12, "hole_masses_by_direction_mₑ": {"at 17° from the normal to the ac plane": 5.9, "at 12° from a": 20, "at 5° from the normal to the ab plane": 45}, "hole_density_of_states_mass_mₑ": 9.5, "effective_density_of_valence_states_at_300_K_per_cm3": 7.3e+20, "valence_top_at": "Γ", "distance_to_the_next_valence_band_eV": 0.04}, "ground_state": {"method": "r²SCAN+rVV10", "program": "dft", "energy_above_hull_meV_per_atom": 236, "magnetic_order": "none"}, "notes_on_the_results": {"on_the_method": {"known_error": "We have no test on crystals of molecules or on bands as narrow as its electrons' and holes', whose masses depend strongly on the functional, and whose real carriers often hop as small polarons."}}, "run_times": {"this_property": ["r²SCAN+rVV10 single point with band energies, 4 runs (38 atoms, 30 k-points): from 14 s (bands at 297 k-points) to 32 s (bands at 320 k-points) on 16 vCPUs, summing to 91 s.", "BoltzTraP2, band interpolation and Boltzmann transport (38 atoms, 4 bands, 339 irreducible k-points): 4 s on 4 vCPUs (Intel Xeon).", "Together these used 25 vCPU-minutes."]}}